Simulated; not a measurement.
{"formula": "Zn2PaBr8", "space_group": "C2/m", "property": "effective masses", "method": {"name": "r²SCAN+rVV10 without spin–orbit coupling or phonons, as the bare bands' conductivity masses, averaged over each edge's carriers at 300 K", "program": "The DFT code and BoltzTraP2 26.3.1"}, "notes": ["A carrier's mass is the harmonic mean over directions.", "The distance to the next band is the least at one k-point, among the states within 0.1 eV of the edge.", "A density-of-states mass is that of one band with both spins which would hold as many carriers.", "The moments are held in their order, which a real crystal may have lost at 300 K. Another order, even of nearly the same energy, can halve or double a heavy mass.", "Values are capped at 50 mₑ. A heavier mass is only rough, and the interpolation's noise can make it far too light.", "In reality an actinide's 5f bands are much changed by spin–orbit coupling and by correlation, which are left out, so the figures for any edge that is made of them are only a rough guide.", "Coordinates of k are in the reciprocal axes of the conventional cell.", "The remaining notes are on the crystal's structure and ground state.", "Few compounds of Pa have been made, so a missing competing phase is likelier than usual.", "A partly filled 5f shell has several states in r²SCAN, and a calculation can end in one that is up to 0.1 eV per atom above the lowest, with another gap and another ranking of the magnetic orders.", "r²SCAN puts the filled 5f levels of protactinium too high and the empty ones too low, so the real gap may be much wider than r²SCAN's, as it was by 1.5 to 2 eV in our tests of three dioxides.", "With spin–orbit coupling a gap in r²SCAN+rVV10 is usually too narrow, so it needn't be nearer the real one than the gap without.", "r²SCAN+rVV10 can choose the wrong magnetic order, or give one to a crystal that really has none."], "caution": "Some of these results are doubtful; see the notes after them.", "values": {"electron_mass_mₑ": "over 50", "electron_masses_by_direction_mₑ": {"at 12° from c": "over 50", "along b": "over 50", "at 12° from the normal to the bc plane": "over 50"}, "electron_density_of_states_mass_mₑ": 13, "effective_density_of_conduction_states_at_300_K_per_cm3": 1.1e+21, "conduction_bottom_at": "zone-boundary point k = (0, 0, 0.5)", "distance_to_the_next_conduction_band_of_its_spin_eV": 0.05, "distance_to_the_conduction_bottom_of_the_other_spin_eV": 0.47, "hole_mass_mₑ": "over 50", "hole_masses_by_direction_mₑ": {"along b": "over 50", "along a": "over 50", "normal to the ab plane": "over 50"}, "hole_density_of_states_mass_mₑ": 14, "effective_density_of_valence_states_at_300_K_per_cm3": 1.4e+21, "valence_top_at": "zone-boundary point k = (0, 0, 0.5)", "distance_to_the_next_valence_band_of_its_spin_eV": 2.14, "distance_to_the_valence_top_of_the_other_spin_eV": 2.15}, "structure": {"cell": {"a": 7.239, "b": 11.282, "c": 10.118, "beta": 105.61}, "sites": [["Zn", "4i", 0.0471, 0, 0.6611], ["Pa", "2a", 0, 0, 0], ["Br", "4i", 0.2576, 0, 0.514], ["Br", "4i", 0.3729, 0, 0.1476], ["Br", "8j", 0.0819, 0.1706, 0.8121]], "relaxed_in": "r²SCAN+rVV10", "starting_structure": "a calculated one from the Alexandria database"}, "ground_state": {"method": "r²SCAN+rVV10", "program": "dft", "energy_above_hull_meV_per_atom": 62, "magnetic_order": "ferromagnetic", "kind_of_order_is_decided_in_this_method": false}, "notes_on_the_results": {"notes": ["Electrons, whose edge lies at the zone-boundary point k = (0, 0, 0.5): 88 mₑ at 12° from c, 220 along b and 410 at 12° from the normal to the bc plane, with a harmonic mean of 160. Their density-of-states mass, that of one band with both spins which would hold as many carriers as all their valleys do, is 12.6 mₑ. At the edge's own wavevector, the next band of its spin lies 0.15 eV higher. Among the states within 0.1 eV of the edge, that vertical distance falls to about 0.05 eV. The other spin's edge lies about 0.47 eV higher.", "Holes, whose edge lies at the zone-boundary point k = (0, 0, 0.5): 100 mₑ along b, 210 along a and 4500 normal to the ab plane, with a harmonic mean of 200. Their density-of-states mass, that of one band with both spins which would hold as many carriers as all their valleys do, is 14.4 mₑ. At the edge's own wavevector, the next band of its spin lies 2.27 eV lower. Among the states within 0.1 eV of the edge, that vertical distance falls to about 2.14 eV. The other spin's edge lies about 2.15 eV lower.", "The gap of these bands, 1.15 eV, is well under HSE06's, 3.26, so their edges may be other states than the real ones, or have other shapes.", "The remaining notes are on the crystal's structure and ground state.", "The ground state's moments on protactinium are the spins alone, without the orbital moments that spin–orbit coupling brings. The real moments on protactinium, and their order, may be quite different, or they may vanish.", "The magnetic order is undecided, since the lowest states are too close to rank with confidence."], "on_the_method": {"known_error": "We have no test on magnets or on bands as narrow as its electrons' and holes', whose masses depend strongly on the functional, and whose real carriers often hop as small polarons."}}, "run_times": {"this_property": ["r²SCAN+rVV10 single point with band energies, 4 runs (11 atoms, 96 k-points, spin-polarised): from 17 s (bands at 33 k-points) to 46 s (bands at 320 k-points) on 16 vCPUs (Intel Xeon), summing to 2.0 min.", "BoltzTraP2, band interpolation and Boltzmann transport (11 atoms, 7 bands, 47 irreducible k-points): 4 s on 4 vCPUs (Intel Xeon).", "Together these used 33 vCPU-minutes."]}}